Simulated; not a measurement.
{"material": "Be(0001) on B-ended TaB₂(0001) (aluminium diboride structure)", "family": "metal films on borides", "design": {"metal": "Be(0001)", "substrate": "TaB2(0001):B"}, "interface": "Be(0001) on B-ended TaB₂(0001) (aluminium diboride structure)", "metal_structure": "hcp", "model": "A clean film on a clean face, at 0 K. It is strained to a common cell with at least six of its atoms to a layer, and never to a smaller one or a multiple of that, even where the two lattices match, so it usually meets the face at many different sites. The work of adhesion is the work to part them, or twice the metal's surface energy if that is less. The contact angle follows from it by the Young–Dupré equation.", "method": "r²SCAN+rVV10 with PAW at 450 eV, in the DFT code. The learned potential PET-MAD searched for the face's reconstruction and the film's placing, and DFT relaxed the lowest that it found, with the ceramic's lower half held and the film's outer layers rigid. There is no dipole correction. Each material's crystal and surface energy, and an insulator's band edges, were calculated once beforehand, and aren't among this design's timed runs.", "check_against_measurements": {"summary": "The work of adhesion was compared with published wetting, mostly read at second hand (Samsonov 1973, Passerone 2006 and 2007, and others). Nearly all is of liquid drops, whose works were divided by 0.78, the median ratio of the liquids' measured tensions to the calculated surface energies. On 18 pairs, changes were 1.21 J/m² off, against 1.36 for predicting none. All 18 were calculated to wet fully, though 13 were measured at over 90°, perhaps on oxidised faces. Each value is then twice the metal's surface energy, whatever the substrate. With one disputed pair, Cu on TiB₂, the method is no better than predicting no change. The height is unchecked. Those pairs are all on TiB₂, ZrB₂ and HfB₂, so the other borides are unchecked, as are films of Sb, Bi and compounds.", "properties": {"work of adhesion": {"bar": "missed, with an error in a change of 1.21 J/m² where at most 0.45 was allowed, and 55% of signs right where 80% were needed", "least_change_taken_as_resolved": "1.3 J/m²"}}}, "work_of_adhesion_J_per_m2": 2.66, "work_to_part_J_per_m2": 2.66, "work_to_part_before_sides_relax_J_per_m2": 3.04, "work_to_part_by_PET_MAD_J_per_m2": 2.02, "contact_angle_degrees": 71, "metal_surface_energy_J_per_m2": 1.99, "ceramic_surface_energy_mean_of_both_faces_J_per_m2": 2.98, "first_layer_above_highest_ceramic_atom_angstrom": 1.67, "first_layer_to_nearest_ceramic_atom": {"Be–B": {"least_angstrom": 1.98, "mean_angstrom": 2.05}, "Be–Ta": {"least_angstrom": 3.56, "mean_angstrom": 3.76}}, "in_the_top_angstrom_of_a_cell_of_the_bare_face": "2 B", "area_angstrom2": 57.7, "film_principal_strains": [0.0021, 0.0021], "angle_as_laid_between_film_shortest_in_plane_bond_and_face_shortest_repeat_degrees": 5.2, "k_mesh": [4, 4, 1], "structure_relaxed_by_PET_MAD": {"cell_angstrom": [[-1.543, 8.018, 0.0], [-6.173, -5.346, 0.0], [0.0, 0.0, 26.337]], "elements": ["B", "B", "B", "B", "B", "B", "B", "B", "B", "B", "B", "B", "B", "B", "Ta", "Ta", "Ta", "Ta", "Ta", "Ta", "Ta", "B", "B", "B", "B", "B", "B", "B", "B", "B", "B", "B", "B", "B", "B", "Ta", "Ta", "Ta", "Ta", "Ta", "Ta", "Ta", "B", "B", "B", "B", "B", "B", "B", "B", "B", "B", "B", "B", "B", "B", "Ta", "Ta", "Ta", "Ta", "Ta", "Ta", "Ta", "Be", "Be", "Be", "Be", "Be", "Be", "Be", "Be", "Be", "Be", "Be", "Be", "Be", "Be", "Be", "Be", "Be", "Be", "Be", "Be", "Be", "Be", "Be", "Be", "Be", "Be", "Be", "Be", "Be", "Be", "Be", "Be", "Be", "Be", "Be", "Be", "Be", "Be", "Be", "Be", "Be", "Be", "Be", "Be", "Be", "Be", "Be", "Be", "Be", "Be", "Be", "Be"], "positions_angstrom": [[-6.172, -1.783, 13.624], [-4.629, 0.89, 13.836], [-3.13, 3.565, 13.725], [-6.173, 3.558, 13.629], [-3.062, -1.746, 13.719], [-1.545, 0.891, 13.637], [-1.524, 6.196, 13.721], [-4.628, -0.895, 13.616], [-3.087, 1.784, 13.604], [-1.565, 4.416, 13.716], [-4.652, 4.492, 13.72], [-1.5, -0.893, 13.711], [-6.171, -3.564, 13.892], [-6.176, 1.777, 13.611], [-6.182, -0.006, 11.972], [-4.633, 2.686, 11.971], [-3.087, 5.347, 11.996], [-4.622, -2.667, 11.975], [-3.078, -0.001, 11.971], [-1.551, 2.681, 11.974], [-0.003, -0.007, 11.977], [-6.171, -1.78, 10.322], [-4.63, 0.893, 10.343], [-3.084, 3.565, 10.331], [-6.174, 3.563, 10.323], [-3.089, -1.783, 10.331], [-1.546, 0.894, 10.323], [-1.545, 6.242, 10.332], [-4.632, -0.89, 10.323], [-3.086, 1.782, 10.322], [-1.542, 4.458, 10.329], [-4.629, 4.454, 10.329], [-1.546, -0.89, 10.329], [-6.173, -3.562, 10.344], [-6.173, 1.786, 10.323], [-6.172, 0.0, 8.665], [-4.629, 2.673, 8.665], [-3.086, 5.346, 8.665], [-4.629, -2.673, 8.665], [-3.086, 0.0, 8.665], [-1.543, 2.673, 8.665], [0.0, 0.0, 8.665], [-6.174, -1.782, 7.003], [-4.63, 0.89, 7.003], [-3.087, 3.563, 7.003], [-6.174, 3.563, 7.003], [-3.087, -1.782, 7.003], [-1.544, 0.89, 7.003], [-1.544, 6.236, 7.003], [-4.629, -0.89, 7.002], [-3.086, 1.782, 7.002], [-1.542, 4.455, 7.002], [-4.629, 4.455, 7.002], [-1.542, -0.89, 7.002], [-6.172, -3.563, 7.002], [-6.172, 1.782, 7.002], [-6.173, -0.0, 5.5], [-4.63, 2.673, 5.5], [-3.086, 5.345, 5.5], [-4.63, -2.673, 5.5], [-3.086, -0.0, 5.5], [-1.543, 2.673, 5.5], [-0.0, -0.0, 5.5], [-9.253, 0.009, 14.932], [-7.946, 1.821, 15.476], [-10.167, 2.057, 15.472], [-4.386, 3.537, 15.481], [-6.648, 3.726, 15.531], [-8.872, 3.92, 15.536], [-5.003, 9.468, 15.495], [-5.296, 5.58, 15.479], [-7.59, 5.748, 15.528], [-9.875, 5.994, 15.48], [-6.265, 7.644, 15.501], [-7.018, -0.216, 15.47], [-5.67, 1.633, 15.498], [-8.083, 0.532, 17.255], [-6.766, 2.4, 17.244], [-8.996, 2.591, 17.26], [-9.374, -1.261, 17.254], [-5.437, 4.279, 17.26], [-7.704, 4.463, 17.293], [-9.961, 4.681, 17.244], [-4.109, 6.099, 17.252], [-6.387, 6.307, 17.245], [-8.678, 6.519, 17.258], [-5.071, 8.156, 17.222], [-7.366, 8.354, 17.222], [-4.504, 2.222, 17.223], [-9.249, 0.008, 19.052], [-7.943, 1.858, 19.052], [-10.198, 2.064, 19.052], [-4.382, 3.503, 19.052], [-6.637, 3.708, 19.052], [-8.892, 3.914, 19.052], [-4.975, 9.465, 19.052], [-5.332, 5.559, 19.052], [-7.587, 5.764, 19.052], [-9.842, 5.97, 19.052], [-6.281, 7.615, 19.052], [-6.993, -0.198, 19.052], [-5.688, 1.653, 19.052], [-8.062, 0.556, 20.837], [-6.756, 2.406, 20.837], [-9.011, 2.612, 20.837], [-9.367, -1.294, 20.837], [-5.45, 4.257, 20.837], [-7.706, 4.462, 20.837], [-9.961, 4.668, 20.837], [-4.144, 6.107, 20.837], [-6.4, 6.313, 20.837], [-8.655, 6.518, 20.837], [-5.094, 8.163, 20.837], [-7.349, 8.369, 20.837], [-4.501, 2.201, 20.837]]}, "structure_relaxed_by_DFT": {"cell_angstrom": [[-1.543, 8.018, 0.0], [-6.173, -5.346, 0.0], [0.0, 0.0, 26.337]], "elements": ["B", "B", "B", "B", "B", "B", "B", "B", "B", "B", "B", "B", "B", "B", "Ta", "Ta", "Ta", "Ta", "Ta", "Ta", "Ta", "B", "B", "B", "B", "B", "B", "B", "B", "B", "B", "B", "B", "B", "B", "Ta", "Ta", "Ta", "Ta", "Ta", "Ta", "Ta", "B", "B", "B", "B", "B", "B", "B", "B", "B", "B", "B", "B", "B", "B", "Ta", "Ta", "Ta", "Ta", "Ta", "Ta", "Ta", "Be", "Be", "Be", "Be", "Be", "Be", "Be", "Be", "Be", "Be", "Be", "Be", "Be", "Be", "Be", "Be", "Be", "Be", "Be", "Be", "Be", "Be", "Be", "Be", "Be", "Be", "Be", "Be", "Be", "Be", "Be", "Be", "Be", "Be", "Be", "Be", "Be", "Be", "Be", "Be", "Be", "Be", "Be", "Be", "Be", "Be", "Be", "Be", "Be", "Be", "Be", "Be"], "positions_angstrom": [[-6.161, -1.809, 13.539], [-4.63, 0.892, 13.807], [-3.13, 3.56, 13.754], [-6.202, 3.568, 13.539], [-3.066, -1.743, 13.745], [-1.528, 0.914, 13.554], [-1.522, 6.198, 13.75], [-4.637, -0.88, 13.569], [-3.094, 1.77, 13.553], [-1.551, 4.411, 13.745], [-4.661, 4.484, 13.741], [-1.502, -0.879, 13.738], [-6.172, -3.563, 13.837], [-6.161, 1.784, 13.569], [-6.169, -0.016, 11.939], [-4.646, 2.676, 11.934], [-3.087, 5.346, 12.032], [-4.634, -2.664, 11.936], [-3.079, 0.008, 11.935], [-1.548, 2.663, 11.938], [0.013, -0.001, 11.94], [-6.171, -1.782, 10.3], [-4.63, 0.89, 10.332], [-3.078, 3.564, 10.34], [-6.173, 3.561, 10.299], [-3.089, -1.791, 10.337], [-1.545, 0.89, 10.302], [-1.548, 6.241, 10.34], [-4.632, -0.891, 10.305], [-3.085, 1.78, 10.304], [-1.541, 4.463, 10.334], [-4.624, 4.449, 10.334], [-1.551, -0.894, 10.335], [-6.173, -3.564, 10.334], [-6.172, 1.785, 10.305], [-6.172, 0.0, 8.665], [-4.629, 2.673, 8.665], [-3.086, 5.346, 8.665], [-4.629, -2.673, 8.665], [-3.086, 0.0, 8.665], [-1.543, 2.673, 8.665], [0.0, 0.0, 8.665], [-6.174, -1.782, 7.003], [-4.63, 0.89, 7.003], [-3.087, 3.563, 7.003], [-6.174, 3.563, 7.003], [-3.087, -1.782, 7.003], [-1.544, 0.89, 7.003], [-1.544, 6.236, 7.003], [-4.629, -0.89, 7.002], [-3.086, 1.782, 7.002], [-1.542, 4.455, 7.002], [-4.629, 4.455, 7.002], [-1.542, -0.89, 7.002], [-6.172, -3.563, 7.002], [-6.172, 1.782, 7.002], [-6.173, -0.0, 5.5], [-4.63, 2.673, 5.5], [-3.086, 5.345, 5.5], [-4.63, -2.673, 5.5], [-3.086, -0.0, 5.5], [-1.543, 2.673, 5.5], [-0.0, -0.0, 5.5], [-9.242, 0.02, 15.597], [-7.968, 1.788, 15.525], [-10.184, 2.006, 15.524], [-4.321, 3.552, 15.528], [-6.606, 3.731, 15.468], [-8.887, 3.889, 15.476], [-5.005, 9.469, 15.469], [-5.25, 5.577, 15.527], [-7.617, 5.787, 15.467], [-9.888, 6.044, 15.532], [-6.262, 7.652, 15.478], [-7.055, -0.169, 15.53], [-5.663, 1.627, 15.479], [-8.065, 0.549, 17.323], [-6.758, 2.41, 17.27], [-8.993, 2.6, 17.302], [-9.37, -1.27, 17.32], [-5.437, 4.282, 17.302], [-7.7, 4.47, 17.304], [-9.956, 4.681, 17.27], [-4.123, 6.114, 17.32], [-6.393, 6.315, 17.271], [-8.67, 6.523, 17.305], [-5.075, 8.162, 17.262], [-7.362, 8.366, 17.266], [-4.495, 2.222, 17.263], [-9.245, 0.016, 19.092], [-7.939, 1.866, 19.092], [-10.195, 2.072, 19.092], [-4.378, 3.511, 19.092], [-6.634, 3.717, 19.092], [-8.889, 3.922, 19.092], [-4.972, 9.473, 19.092], [-5.328, 5.567, 19.092], [-7.583, 5.773, 19.092], [-9.839, 5.978, 19.092], [-6.278, 7.623, 19.092], [-6.99, -0.19, 19.092], [-5.684, 1.661, 19.092], [-8.058, 0.564, 20.877], [-6.752, 2.414, 20.877], [-9.008, 2.62, 20.877], [-9.364, -1.286, 20.877], [-5.447, 4.265, 20.877], [-7.702, 4.47, 20.877], [-9.957, 4.676, 20.877], [-4.141, 6.115, 20.877], [-6.396, 6.321, 20.877], [-8.652, 6.526, 20.877], [-5.091, 8.171, 20.877], [-7.346, 8.377, 20.877], [-4.497, 2.209, 20.877]]}, "notes_on_the_results": {"warnings": ["The ceramic's highest atom, from which the height is taken, is one B that stands 0.25 Å higher than the top of the bare face. It needn't have risen alone."]}, "run_times": ["search of a film's placings with PET-MAD (115 atoms): 85 s on 16 vCPUs (AMD EPYC).", "r²SCAN+rVV10 relaxation of a slab, 5 runs (52 to 115 atoms): 31 to 275 s each on 16 vCPUs (AMD EPYC, Intel Xeon)."]}